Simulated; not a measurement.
{"formula": "CaIn6Sn5", "space_group": "Immm", "property": "electric field gradients and quadrupole couplings", "method": {"name": "r²SCAN", "program": "dft", "known_error": "In our tests on 74 crystals, 83 quadrupole couplings of various elements lay typically 10% from the measured ones, and within 25% four times in five, though small ones can be far off."}, "notes": ["The gradients are for atoms at rest. Vzz is the tensor's principal value of largest size. A coupling is the size of eQVzz/h, for the isotope's tabulated quadrupole moment Q (Stone, IAEA, INDC(NDS)-0833, 2021). A site's number counts its element's sites in the structure's order.", "Spin–orbit coupling is left out, which can move the gradients at and beside In and Sn. In our tests it moved some heavy elements' by next to nothing, and Bi's in Bi₂Se₃ by over half.", "The remaining notes are on the crystal's structure and ground state.", "r²SCAN puts grey tin, the reference for Sn, about 0.1 eV per atom too far below white tin, the metal (against the real difference in Mehl et al., arXiv:2010.07168). So a metal's formation energy can be about 0.1 eV too high for each Sn atom, as our fit to measured intermetallics also finds, with a wide scatter. That changes its energy above the hull only where elemental Sn is a competing phase."], "caution": "Some of these results are doubtful; see the notes after them.", "structure": {"cell": {"a": 4.405, "b": 10.051, "c": 14.544}, "sites": [["Ca", "2a", 0, 0, 0], ["In", "4h", 0, 0.2403, 0.5], ["In", "8l", 0, 0.2432, 0.1682], ["Sn", "2d", 0.5, 0, 0.5], ["Sn", "4i", 0, 0, 0.3413], ["Sn", "4j", 0.5, 0, 0.1814]], "relaxed_in": "r²SCAN", "starting_structure": "a calculated one from the Alexandria database"}, "values": {"sites": {"Ca": {"Vzz_1e21_V_per_m2": -0.21, "asymmetry": 0.37, "isotope": "43Ca", "quadrupole_coupling_size_MHz": 0.209, "highest_NQR_line_MHz": 0.044}, "In1": {"Vzz_1e21_V_per_m2": 5.24, "asymmetry": 0.22, "Vzz_axis": "along c", "isotope": "115In", "quadrupole_coupling_size_MHz": 97.7, "highest_NQR_line_MHz": 16.2}, "In2": {"Vzz_1e21_V_per_m2": 5.04, "asymmetry": 0.84, "Vzz_axis": "towards a neighbouring Sn", "isotope": "115In", "quadrupole_coupling_size_MHz": 94.1, "highest_NQR_line_MHz": 14.8}, "Sn1": {"Vzz_1e21_V_per_m2": 5.56, "asymmetry": 0.42}, "Sn2": {"Vzz_1e21_V_per_m2": 1.5, "asymmetry": 0.57}, "Sn3": {"Vzz_1e21_V_per_m2": 9.76, "asymmetry": 0.05}}}, "ground_state": {"method": "r²SCAN", "program": "dft", "energy_above_hull_meV_per_atom": 109, "magnetic_order": "none"}, "notes_on_the_results": {"notes": ["At In1, a coarser mesh of k-points changes the gradient by 6%.", "By Löwdin's projections, In1's p orbital along the axis of Vzz holds 0.54 electrons, and the two across it 0.63 each on average; In2's p orbital along the axis of Vzz holds 0.53 electrons, and the two across it 0.61 each on average. These counts move charge from anions to cations, so they compare only between sites with like neighbours, and to about 0.03 electron. In our tests an imbalance of under 0.2 electron followed the gradient poorly.", "At Ca, Sn1, Sn2 and Sn3, a coarser mesh of k-points may change the gradient by up to a quarter, or by 0.04 × 10²¹ V/m² where it is small.", "Where the asymmetry is near 1, Vzz's sign and axis say little."]}, "run_times": {"this_property": ["r²SCAN single point with electric field gradients, 2 runs (12 atoms): 11 s (288 k-points) and 18 s (675 k-points) on 16 vCPUs (AMD EPYC).", "r²SCAN single point (12 atoms, 288 k-points): 17 s on 16 vCPUs (AMD EPYC).", "Together these used 12 vCPU-minutes."]}}